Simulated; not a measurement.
{"formula": "BaAl(BO3)F2", "space_group": "P-62c", "property": "Seebeck coefficient against doping and temperature", "of": {"carriers": "holes"}, "method": {"name": "Boltzmann equation at a constant relaxation time, on HSE06's bands with spin–orbit coupling, as our own script fitted them to its levels and r²SCAN's", "program": "The DFT code and BoltzTraP2 26.3.1", "known_error": "In our only tests with gaps over 1 eV in r²SCAN, on three oxides and TiCoSb, whose gaps reach 2.2 eV, it fell short of all 14 measured coefficients, typically by a third. Our checks add no k-points between the lines that a note describes, so a value can occasionally be off by several times what they show, above all where many bands cross near an edge, as in a supercell."}, "notes": ["Each mass is that of one parabolic band with as many holes and the same conductivity or Seebeck coefficient.", "The values without an axis are for grains of all orientations side by side.", "While one sign of carrier conducts, the coefficient depends on how the relaxation time changes with energy, and not on its length. The second set of values has scattering in proportion to the density of states, which in doped crystals missed measurements by more, nearly always falling short, and sometimes had the wrong sign.", "Doping only moves the Fermi level in the static crystal's bands, which is crude at 10²¹ per cm³. Phonon drag and polarons are left out, and whether the crystal can be so doped or so heated isn't calculated.", "The remaining notes are on the crystal's structure and ground state.", "The gap in r²SCAN is typically 20 to 30% too narrow, by our tests."], "caution": "Some of these results are doubtful; see the notes after them.", "structure": {"cell": {"a": 4.887, "c": 9.372}, "sites": [["Ba", "2a", 0, 0, 0], ["Al", "2c", "1/3", "2/3", 0.25], ["B", "2d", "2/3", "1/3", 0.25], ["O", "6h", 0.3829, 0.0555, 0.25], ["F", "4f", "1/3", "2/3", 0.0538]], "relaxed_in": "r²SCAN", "starting_structure": "a calculated one from the Materials Project"}, "values": {"net_doping_per_cm3": [1e+18, 1e+19, 1e+20, 1e+21], "seebeck_coefficient_microvolt_per_K": {"300 K": [809, 610, 412, 212], "600 K": [854, 656, 457, 258], "900 K": [884, 686, 488, 289]}, "seebeck_coefficient_with_scattering_by_density_of_states_microvolt_per_K": {"300 K": [796, 598, 400, 203], "600 K": [841, 643, 444, 244], "900 K": [872, 674, 475, 276]}, "seebeck_coefficient_by_axis_microvolt_per_K": {"a": {"300 K": [805, 606, 408, 207], "600 K": [842, 644, 445, 245], "900 K": [868, 669, 471, 271]}, "c": {"300 K": [873, 674, 476, 278], "600 K": [944, 745, 547, 348], "900 K": [null, null, null, null]}}, "conductivity_over_relaxation_time_1e18_per_ohm_m_s": {"300 K": [0.0051, 0.051, 0.51, 5.0], "600 K": [0.0039, 0.039, 0.39, 3.8], "900 K": [0.003, 0.03, 0.3, 2.9]}, "conductivity_over_relaxation_time_by_axis_1e18_per_ohm_m_s": {"a": {"300 K": [0.0072, 0.072, 0.72, 7.0], "600 K": [0.0052, 0.052, 0.52, 4.9], "900 K": [0.0037, 0.037, 0.37, 3.6]}, "c": {"300 K": [0.00095, 0.0095, 0.095, 1.0], "600 K": [0.0014, 0.014, 0.14, 1.4], "900 K": [null, null, null, null]}}, "fermi_level_below_the_valence_band_top_eV": {"300 K": [-0.19, -0.13, -0.07, 0.0], "600 K": [-0.42, -0.3, -0.18, -0.06], "900 K": [-0.67, -0.49, -0.32, -0.13]}, "conductivity_mass_in_electron_masses": {"300 K": [5.5, 5.5, 5.5, 5.6], "600 K": [7.2, 7.2, 7.2, 7.5], "900 K": [9.3, 9.3, 9.4, 9.7]}, "seebeck_mass_in_electron_masses": {"300 K": [12, 11, 11, 11], "600 K": [8.2, 8.2, 8.1, 7.8], "900 K": [6.9, 6.9, 6.9, 6.7]}, "highest_power_factor_over_relaxation_time_1e10_W_per_m_K2_s": {"300 K": 22, "600 K": 25, "900 K": 24}, "doping_at_that_power_factor_per_cm3": {"300 K": 1e+21, "600 K": 1e+21, "900 K": 1e+21}, "seebeck_coefficient_at_that_power_factor_microvolt_per_K": {"300 K": 212, "600 K": 258, "900 K": 289}, "gap_of_these_bands_eV": 8.29}, "ground_state": {"method": "r²SCAN", "program": "dft", "energy_above_hull_meV_per_atom": 0, "magnetic_order": "none"}, "notes_on_the_results": {"notes": ["The holes are so heavy that they may hop rather than move in bands, which the calculation assumes.", "The bands are r²SCAN's, corrected by a fit to HSE06's own levels at 38 k-points. Near the edges the fit misses a point that is left out of it by about 2 meV, on average.", "The bands have a gap of 8.29 eV, against a gap of 7.21 eV in r²SCAN with spin–orbit coupling.", "Within 0.3 eV of their top, the valence bands have maxima at H (2 valleys, shared by 2 bands), at Γ (one valley, 0.10 eV lower), at Γ (one valley, 0.13 eV lower), at K (2 valleys, 0.20 eV lower) and further off at other points. Valleys with a barrier of under 15 meV between them count as one. Where two bands cross, the interpolation can make the crossing look like a valley.", "The sums count the calculated bands' states within 1.2 eV of the band edges, with BoltzTraP2's limit on the Fermi function's argument (fd._FD_XMAX) set to 60. For the second set, our script finds the mean squared velocity at each energy in bins of 0.005 meV, on up to eight randomly shifted k-meshes.", "BoltzTraP2 interpolated the bands from 216 k-points that symmetry leaves distinct, and misses further points near the edges by about 1 meV. The crystal's lattice planes lie up to 9.4 Å apart, so each k-point near a band edge was put on a line of 16 across the zone, at right angles to those planes. As a check, the sums were repeated with lines of half as many, and with a Fourier series that is smoother from one line to the next, each time with other random shifts. That changes the given tables of Seebeck coefficients and conductivities by 4% or less, with a coefficient's size taken as at least 86 μV/K and at most 500. Any that it changes by over 5%, or doesn't give, is null, as is an axis's coefficient wherever its conductivity is. So is any mass or power factor that rests on one, or itself changes by over 10%, or whose best doping isn't settled.", "The highest power factor is sought among the dopings of 10¹⁷ to 10²¹ per cm³ that give the coefficient the carriers' own sign, and leave the Fermi level within 0.5 eV of the gap. At 300, 600 and 900 K it is still rising at one of those limits."]}, "run_times": {"this_property": ["r²SCAN+SOC single point with band energies, 5 runs (16 atoms, 75 k-points): from 8 s (bands at 3 k-points) to 35 s (bands at 75 k-points) on 16 vCPUs (AMD EPYC), summing to 76 s.", "Gaussian-process model of a hybrid's correction to the bands, 3 runs: 1 s each on 4 vCPUs (AMD EPYC), summing to 3 s.", "HSE06+SOC single point with band energies, 2 runs (16 atoms, 32 k-points, light settings): 2.4 min (bands at 12 k-points) and 5.1 min (bands at 18 k-points) on 16 vCPUs (AMD EPYC).", "r²SCAN+SOC single point with band energies, 2 runs (16 atoms, 75 k-points, bands at 75 k-points): 77 to 78 s each on 16 vCPUs (Intel Xeon).", "BoltzTraP2, band interpolation and Boltzmann transport, 3 runs (16 atoms, 28 bands): from 86 s to 88 s (both of those: 216 irreducible k-points) on 4 vCPUs (AMD EPYC), summing to 4.4 min.", "BoltzTraP2, band interpolation and search for valleys (16 atoms, 28 bands, 72 irreducible k-points): 3 s on 4 vCPUs (AMD EPYC).", "Together these used 3.3 vCPU-hours."]}}